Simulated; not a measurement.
{"formula": "WCr3", "space_group": "Cmcm", "property": "relaxed structure and formation energy", "method": {"name": "r²SCAN", "program": "dft", "known_error": "On magnetic metals in our tests, it missed measured formation enthalpies by 0.08 eV per atom and volumes by 2% on average. Its competing phases and elements may have used any of our builds. Put on one zero, their energies agreed within 0.13 meV per atom in nine of ten, but about one magnetic run in fifty ended in another state."}, "notes": ["A learned potential took the relaxation's first steps, and DFT finished it. No distortion of lower symmetry was looked for, except any that an order of spins or orbitals brings, so the crystal may be unstable against one.", "The values with spin–orbit coupling rest on a further run, with no atom moved and the spins started along c. All the others leave it out.", "The hull is built from a list of measured and predicted phases of these elements, in the same method. Most of those were relaxed by a learned potential and then loosely by DFT, which in a few left the potential's cell as it was.", "In our tests the cohesive energies of 22 transition metals missed by 0.4 eV per atom on average, and a compound carries its elements' errors in proportion.", "The states at the Fermi level are averaged over about 0.1 eV.", "A label such as Cr1 counts that element's sites, in the structure's order.", "The formation energy is relative to bcc W and antiferromagnetic bcc Cr.", "Our list of phases has no other structure of this formula, so none was compared.", "r²SCAN puts the magnetic metals Cr, Fe and Co too low in energy beside many of their compounds, so one that has been made can seem unstable, most of all where that element is among its competing phases. In our tests, the formation energies of CoSb, Co₂P, Zr₂Co, HfCo₂, FeGe, FeSi and Cr₃Si lay about 0.1 to 0.2 eV per atom above measured ones, but those of Pt's alloys with Cr or Fe (CrPt₃, FePt, FePt₃ and Fe₃Pt) lay about as far below.", "The magnetic orders were compared without spin–orbit coupling, which is strong on W, and can change which is lowest.", "r²SCAN can give a metal moments that are too large, or that the real one lacks, and can choose the wrong order."], "structure": {"cell": {"a": 5.974, "b": 8.466, "c": 4.226}, "sites": [["W", "4c", 0, 0.1286, 0.25], ["Cr", "4c", 0, 0.6213, 0.25], ["Cr", "8g", 0.25, 0.3755, 0.25]], "relaxed_in": "r²SCAN", "before_relaxation": {"source": "a calculated one from the Alexandria database", "space_group": "Cmcm", "cell": {"a": 5.921, "b": 8.363, "c": 4.18}, "sites": [["W", "4c", 0, 0.1276, 0.25], ["Cr", "4c", 0, 0.6219, 0.25], ["Cr", "8g", 0.245, 0.3763, 0.25]]}}, "values": {"formation_energy_eV_per_atom": 0.135, "energy_above_hull_meV_per_atom": 135, "cohesive_energy_eV_per_atom": 4.47, "band_gap_eV": 0.0, "states_at_fermi_level_per_eV_per_atom": 0.21, "unenhanced_sommerfeld_coefficient_mJ_per_K2_per_mol_of_atoms": 0.49, "density_g_per_cm3": 10.56, "volume_Å3_per_atom": 13.36, "magnetic_order": "ferrimagnetic", "kind_of_order_is_decided_in_this_method": true, "net_moment_μB_per_formula_unit": 0.06, "formation_energy_with_spin_orbit_eV_per_atom": 0.142, "band_gap_with_spin_orbit_eV": 0.0, "states_at_fermi_level_with_spin_orbit_per_eV_per_atom": 0.21, "dimensions_of_bonding": 3, "is_polar": false, "nearest_neighbours_Å": {"Cr–Cr": 2.56, "W–Cr": 2.57}, "neighbours": {"W": "12 Cr (8 at 2.57 to 2.61 and 4 at 2.99 Å) and 2 W at 3.03 Å", "Cr1": "10 Cr (8 at 2.56 to 2.62 and 2 at 2.95 Å) and 4 W at 2.99 Å", "Cr2": "10 Cr (4 at 2.56 to 2.62 and 6 at 2.98 to 3.00 Å) and 4 W (1 at 2.57, 2 at 2.59 and 1 at 2.61 Å)"}, "lowest_mixture_of_other_formulas": [{"formula": "Cr", "share_of_atoms": 0.75}, {"formula": "W", "share_of_atoms": 0.25}], "energy_above_that_mixture_meV_per_atom": 135}, "notes_on_the_results": {"notes": ["Its electrons could fill whole bands, but these overlap the next by at least 1.51 eV."]}, "run_times": {"relaxation_and_ground_state": ["The learned potential PET-OMat, first guess at the structure, which DFT may not use (8 atoms): 13 s on 4 vCPUs (AMD EPYC).", "r²SCAN single point, 8 runs (8 atoms, spin-polarised): from 42 s (90 k-points) to 4.6 min (420 k-points, light settings) on 4 vCPUs (Intel Xeon), summing to 19 min.", "r²SCAN single point, 10 runs (spin-polarised, light settings): from 32 s to 3.5 min (both of those: 8 atoms, 420 k-points) on 16 vCPUs (Intel Xeon), summing to 19 min.", "r²SCAN relaxation, 6 runs (8 atoms): from 7 s (420 k-points, 6 steps) to 39 s (360 k-points, spin-polarised, 10 steps) on 16 vCPUs (Intel Xeon), summing to 1.7 min.", "r²SCAN single point, 14 runs (8 atoms): from 11 s (420 k-points, light settings) to 58 s (420 k-points, spin-polarised, light settings) on 4 vCPUs (Intel Xeon), summing to 6.9 min.", "r²SCAN single point, 12 runs (spin-polarised): from 11 s (8 atoms, 900 k-points) to 62 s (8 atoms, 420 k-points, light settings) on 16 vCPUs (Intel Xeon), summing to 5.0 min.", "r²SCAN single point with band energies (8 atoms, 900 k-points, bands at 346 k-points, spin-polarised): 15 s on 16 vCPUs (Intel Xeon).", "r²SCAN single point with density of states (8 atoms, 216 k-points, 1,728-point k-mesh for the density of states, spin-polarised): 20 s on 16 vCPUs (Intel Xeon).", "r²SCAN+SOC single point with density of states (8 atoms, 216 k-points, 1,728-point k-mesh for the density of states): 43 s on 16 vCPUs (Intel Xeon).", "Together these used 8.8 vCPU-hours."]}}